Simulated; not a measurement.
{"formula": "Na2SnIr2S6", "space_group": "C2/m", "property": "Bader charges", "method": {"name": "r²SCAN, with Bader's analysis of the density", "program": "our DFT code", "known_error": "In our tests on over 100 crystals, our DFT code's and VASP's mean charges of an element differed by 0.01 e in the median, and by about 0.3 e at most, in perchlorates, where our DFT code's match a calculation with all the electrons."}, "notes": ["A Bader charge is not an oxidation state: in a salt it's usually smaller, and in an alloy it also counts how the atoms share the space.", "Our own script averages the atoms' charges, and gives any maximum of the density on a bond between two like atoms of a non-metal or metalloid to those atoms.", "The values leave out spin–orbit coupling.", "The remaining notes are on the crystal's structure and ground state.", "The gap in r²SCAN is typically 20 to 30% too narrow, by our tests.", "With spin–orbit coupling a gap in r²SCAN is usually too narrow, so it needn't be nearer the real one than the gap without."], "structure": {"cell": {"a": 6.256, "b": 10.991, "c": 6.859, "beta": 107.6}, "sites": [["Na", "4g", 0, 0.1627, 0], ["Sn", "2c", 0, 0, 0.5], ["Ir", "4h", 0, 0.3328, 0.5], ["S", "4i", 0.29, 0, 0.3053], ["S", "8j", 0.24, 0.179, 0.6937]], "relaxed_in": "r²SCAN", "starting_structure": "a calculated one from the Alexandria database"}, "values": {"mean_charges_e": {"Na": 0.87, "Sn": 1.58, "Ir": 0.62, "S": -0.76}, "mean_basin_volumes_Å3": {"Na": 9.7, "Sn": 15.3, "Ir": 15.9, "S": 26.2}}, "ground_state": {"method": "r²SCAN", "program": "our DFT code", "energy_above_hull_meV_per_atom": 0, "magnetic_order": "none"}, "run_times": {"this_property": ["Our DFT code, r²SCAN single point with Bader charges (11 atoms, 180 k-points): 32 s on 4 vCPUs (Intel Xeon)."]}}